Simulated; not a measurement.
{"formula": "ZrTiFe2", "space_group": "P4/mmm", "property": "optical response and colour of a metal", "method": {"name": "r²SCAN", "program": "dft", "known_error": "In our tests on 21 metals, its reflectance near 633 nm missed the measured one by 4 percentage points in the median, but by 19 to 28 in copper, TiN and AuAl₂, and in an earlier test by 38 in VN."}, "notes": ["The spectrum is that of independent particles, without local fields or spin–orbit coupling. The free electrons' damping isn't calculated, but taken as 0.1 eV. The transitions between bands are smeared by 0.1 eV, and their lifetimes, which would smooth peaks and dips, are left out.", "A reflectance is a flat surface's at normal incidence, and the colour is that of its mirror reflection in daylight. They and ε are means over polarisations. The film is free-standing and has that mean ε, and the sunlight is AM1.5G. The sphere is far smaller than the wavelength, and a value for a range is a mean over photon energy. The dip is the lowest clear local minimum from 390 to 750 nm, and its place is only rough.", "These are the figures of the magnetic order that is given, and can change much with that order. The plasma energy and colour can be far off if the moments are false.", "The lowest plasmon is taken as the first energy at which ε₁ rises through zero with an ε₂ under 2, or under 5 if that zero is sharp. The strongest peak of energy loss can lie far higher. Over 8 eV ε₁ often grazes zero, so the plasmon can be many eV wide, and another zero could have counted. Its energy hasn't been tested against measurement.", "The remaining notes are on the crystal's structure and ground state.", "r²SCAN puts the magnetic metals Cr, Fe and Co too low in energy beside many of their compounds, so one that has been made can seem unstable, most of all where that element is among its competing phases.", "r²SCAN can give a metal moments that are too large, or that the real one lacks, and can choose the wrong order."], "structure": {"cell": {"a": 4.407, "c": 3.127}, "sites": [["Zr", "1a", 0, 0, 0], ["Ti", "1c", 0.5, 0.5, 0], ["Fe", "2e", 0, 0.5, 0.5]], "relaxed_in": "r²SCAN", "starting_structure": "a calculated one from the Alexandria database"}, "values": {"unscreened_plasma_energy_of_free_electrons_eV": 5.62, "polarisation_of_plasmon_and_onset": "none, as they are those of the mean ε", "lowest_plasmon_eV": 14.83, "interband_onset_eV": null, "reflectance_percent": {"450 nm": 48, "550 nm": 50, "633 nm": 50, "650 nm": 51}, "permittivity_at_633_nm": {"ε1": 2.6, "ε2": 19}, "dip_in_reflectance": {"wavelength_nm": 480, "reflectance_percent": 47}, "interband_ε2": {"0.5 eV": 42, "0.75 eV": 22, "1 eV": 21, "1.25 eV": 21, "1.5 eV": 19, "2 eV": 18, "3 eV": 18, "5 eV": 9.7}, "colour_CIELAB": {"L*": 76, "a*": 1, "b*": 1, "C*": 2}, "sunlight_absorbed_by_an_opaque_piece_percent": 43, "daylight_through_a_10_nm_film_percent": 25, "width_of_hyperbolic_range_eV": 0.0, "absorption_of_a_small_sphere_in_water_um2_per_um3": {"400 to 700 nm": 13, "700 to 1350 nm": 6.5}, "mean_interband_ε2_from_800_to_2500_nm": 24}, "ground_state": {"method": "r²SCAN", "program": "dft", "energy_above_hull_meV_per_atom": 118, "magnetic_order": "ferrimagnetic"}, "notes_on_the_results": {"notes": ["The mean ε₁ first rises through zero at 1.61 eV, but with an ε₂ of 20 that is too damped to count as a plasmon. The lowest zero that is sharp, or has little loss, is the plasmon at 14.83 eV.", "The mean ε₂ of the transitions between bands is already over 1 at 0.3 eV, the lowest energy that is looked at, so no onset is given. A clear window, in which it stays under 1 just above the plasmon, is looked for only where the plasmon lies under 5 eV.", "At 633 nm, depending on the polarisation, it reflects 50% across c and 52% along c, a contrast of 2 points.", "The absorption of a small sphere of it in water has no strong, clear peak between 0.5 and 5 eV, but rises to 51 μm² per μm³ by 5 eV. The sphere's plasmon needs ε₁ near −3.5 and a small ε₂.", "From 3.77 eV to 4.05 eV, ε₁ is negative for one polarisation and positive for another, and that is the widest of several such stretches. But to count as hyperbolic it has to be larger in size than ε₂ in both, and no such range is 0.05 eV wide. Within that stretch it comes nearest at 3.88 eV, where ε is −1.7 + 18i across c and 1.2 + 16i along c."]}, "run_times": {"this_property": ["r²SCAN single point with independent-particle optics (4 atoms, 3,584 k-points, 896-point k-mesh for the optics, 71 bands, k·p interpolation between the k-points, spin-polarised): 1.8 min on 4 vCPUs (Intel Xeon)."]}}